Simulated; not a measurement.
{"formula": "C12H13N3O4S", "space_group": "P-1", "property": "effective masses", "method": {"name": "r²SCAN+rVV10 without spin–orbit coupling or phonons, as the bare bands' conductivity masses, averaged over each edge's carriers at 300 K", "program": "The DFT code and BoltzTraP2 26.3.1"}, "notes": ["A carrier's mass is the harmonic mean over directions.", "The distance to the next band is the least at one k-point, among the states within 0.1 eV of the edge.", "A density-of-states mass gives the effective density of states at 300 K, and can lie under the conductivity mass where a band isn't parabolic.", "Values are capped at 50 mₑ. A heavier mass is only rough, and the interpolation's noise can make it far too light.", "Coordinates of k are in the reciprocal axes of the conventional cell."], "caution": "Some of these results are doubtful; see the notes after them.", "structure": {"cell": {"a": 6.82, "b": 7.114, "c": 14.091, "alpha": 89.14, "beta": 82.6, "gamma": 67.38}, "sites": [["C", "2i", 0.0194, 0.1602, 0.3492], ["C", "2i", 0.0543, 0.6313, 0.1303], ["C", "2i", 0.0777, 0.2572, 0.5324], ["C", "2i", 0.1027, 0.2268, 0.9315], ["C", "2i", 0.1221, 0.7242, 0.4888], ["C", "2i", 0.1541, 0.7748, 0.5788], ["C", "2i", 0.2112, 0.4603, 0.7837], ["C", "2i", 0.2205, 0.1454, 0.3683], ["C", "2i", 0.2492, 0.1894, 0.4605], ["C", "2i", 0.3786, 0.314, 0.8392], ["C", "2i", 0.4151, 0.0734, 0.2954], ["C", "2i", 0.4429, 0.953, 0.8713], ["H", "2i", -0.0024, 0.1175, 0.279], ["H", "2i", 0.0605, 0.7158, 0.1937], ["H", "2i", 0.0576, 0.0992, 0.9515], ["H", "2i", 0.098, 0.2921, 0.6039], ["H", "2i", 0.1044, 0.3064, 0.9971], ["H", "2i", 0.2144, 0.5645, 0.0901], ["H", "2i", 0.205, 0.387, 0.7172], ["H", "2i", 0.2543, 0.5907, 0.7673], ["H", "2i", 0.2458, 0.2238, 0.1873], ["H", "2i", 0.3098, 0.765, 0.5926], ["H", "2i", 0.4069, 0.1708, 0.4754], ["H", "2i", 0.3938, 0.3966, 0.9009], ["H", "2i", 0.4668, 0.7459, 0.2054], ["O", "2i", 0.0041, 0.5352, 0.8396], ["O", "2i", 0.2774, 0.5837, 0.3374], ["O", "2i", 0.4061, 1.0072, 0.6805], ["O", "2i", 0.474, 0.6577, 0.4273], ["N", "2i", 0.3037, 0.6504, 0.4127], ["N", "2i", 0.3158, 0.1498, 0.8768], ["N", "2i", 0.3796, 0.1024, 0.2011], ["S", "2i", 0.4026, 0.7745, 0.9402]], "relaxed_in": "r²SCAN+rVV10", "starting_structure": "a measured one from the Crystallography Open Database"}, "values": {"electron_mass_mₑ": 8.0, "electron_masses_by_direction_mₑ": {"at 3° from b": 3.3, "at 7° from the normal to the bc plane": 15, "at 2° from the normal to the ab plane": "over 50"}, "electron_density_of_states_mass_mₑ": 6.9, "effective_density_of_conduction_states_at_300_K_per_cm3": 4.5e+20, "conduction_bottom_at": "zone-boundary point k = (0.5, 0.5, 0)", "distance_to_the_next_conduction_band_eV": 0.2, "hole_mass_mₑ": 17, "hole_masses_by_direction_mₑ": {"along a": 8.9, "at 2° from the normal to the ac plane": 15, "normal to the ab plane": "over 50"}, "hole_density_of_states_mass_mₑ": 9.2, "effective_density_of_valence_states_at_300_K_per_cm3": 7e+20, "valence_top_at": "Γ", "distance_to_the_next_valence_band_eV": 0.0}, "ground_state": {"method": "r²SCAN+rVV10", "program": "dft", "energy_above_hull_meV_per_atom": 320, "magnetic_order": "none"}, "notes_on_the_results": {"notes": ["Electrons, whose edge lies at the zone-boundary point k = (0.5, 0.5, 0): 3.31 mₑ at 3° from b, 15.0 at 7° from the normal to the bc plane and 180 at 2° from the normal to the ab plane, with a harmonic mean of 8.00. Their density-of-states mass, with all bands and valleys, is 6.86 mₑ. At the edge's own wavevector, the next band lies 0.39 eV higher. Among the states within 0.1 eV of the edge, that vertical distance falls to about 0.20 eV.", "Holes, whose edge lies at Γ: 8.90 mₑ along a, 14.9 at 2° from the normal to the ac plane and 4400 normal to the ab plane, with a harmonic mean of 16.7. Their density-of-states mass, with all bands and valleys, is 9.18 mₑ. At the edge's own wavevector, the next band lies 0.05 eV lower. Among the states within 0.1 eV of the edge, that vertical distance falls to zero.", "The gap of these bands, 1.22 eV, is well under HSE06's with spin–orbit coupling, 2.06, so their edges may be other states than the real ones, or have other shapes.", "The remaining notes are on the crystal's structure and ground state.", "Its volume ends 6% smaller than in the measured structure from which it began. The calculation leaves out thermal and zero-point expansion.", "In our tests on crystals of molecules, so narrow a gap in r²SCAN+rVV10 was typically 25 to 40% narrower than HSE06's, which may itself be too narrow."], "on_the_method": {"known_error": "We have no test on crystals of molecules or on bands as narrow as its electrons' and holes', whose masses depend strongly on the functional, and whose real carriers often hop as small polarons."}}, "run_times": {"this_property": ["r²SCAN+rVV10 single point with band energies, 4 runs (66 atoms, 18 k-points): from 24 s (bands at 56 k-points) to 73 s (bands at 320 k-points) on 16 vCPUs (Intel Xeon), summing to 3.4 min.", "BoltzTraP2, band interpolation and Boltzmann transport (66 atoms, 6 bands, 305 irreducible k-points): 3 s on 4 vCPUs (Intel Xeon).", "Together these used 55 vCPU-minutes."]}}